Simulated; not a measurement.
{"defect": "interstitial H", "place": "1.2 Å into the Si from interface 1, the upper (110) face of Si under SiO₂", "stack": "HfO₂/SiO₂ on Si(110)", "series": ["interstitial H in a stack of HfO₂/SiO₂ on Si(110), by its depth at interface 1, the upper (110) face of Si under SiO₂"], "model": "The clean cell has 290 atoms and is 10.9 × 11.5 Å in the plane. It repeats 15 Å of Si, 5 Å of amorphous SiO₂, 10 Å of amorphous HfO₂ and 5 Å of amorphous SiO₂, with no vacuum. The cell is a periodic stack of 15 Å of Si(110), at its own r²SCAN lattice in the plane, and 10 Å of amorphous HfO₂, of about 8.9 g/cm³, with 5 Å of amorphous SiO₂ between them on each side. The channel's two faces have 20 Si–O and 4 Si–H bonds. The film has just enough oxygen to close every shell. The learned potentials NEP89 and PET-MAD melted the film and cooled it over about 160 ps, with restraints that kept the faces' chosen bonds, the layers and a small dipole, and kept it from crystallising. It was chosen from several such quenches for a clean gap and a weak field in the channel, in r²SCAN. r²SCAN made and undid 24 defects in it, to let it settle, and relaxed its atoms and its period. A real interface has many local structures, and this is only one model.", "method": "Plane-wave PAW DFT in our DFT code, with waves that fade out about a cutoff of 510 eV and end at 561, the one k-point (¼, ¼, ¼) and 0.01 eV of Gaussian smearing. The meta-GGA r²SCAN and the screened hybrid HSE06 each relaxed all the atoms, at a fixed lattice. The learned potential PET-MAD, which knows no charge, relaxed 74 starts near this site and proposed 32 forms. Rough neutral single points, and then the relaxed states' orbitals, suggested which charges could be stable with the Fermi level between about -1.6 and 2.7 eV on HSE06's scale below. No charge past ±4 was tried, nor past ±2 in a cell that differs from the clean one only by an O atom or an added H. r²SCAN relaxed the likeliest forms, and some that were built by rule, with the charge +1, 0 or −1. In each charge that it held, it also relaxed any new form among the lowest two that another learned potential found from those forms and 32 or more distortions. That search had two rounds, whose starts and forms are counted together, repeats included. The second had more and other distortions, and handed up to twice as many forms to r²SCAN. HSE06 relaxed the lowest of them and further starts, with the charge +1, 0 or −1. Each charge's lowest state was then solved again, in every functional, with a free spin and a search for lower electronic states. A charge counts only if it stays at the defect. Its periodic images are removed by this study's own solution of Komsa and Pasquarello's model, with a Gaussian charge and a fitted dipole between layers of calculated permittivity, lined up at the far atoms. As a check, HSE06 relaxed each state again in a cell of twice the area, without that search. A layer's band edges are calculated apart, in the same functional on a k-mesh, and lined up by the potential at its inner atoms. They are the bulk material's, and lack a thin layer's confinement, though a monolayer's are those of the lone sheet. A crystal's have r²SCAN's shift from spin–orbit coupling, which nothing else has, and a glass's lie in the tails of its bands. No energy has vibrations or temperature.", "known_errors": "Against 10 measured levels of dangling bonds at Si and SiC under SiO₂, HSE06 was 0.58 eV off on average (28% of the gap). That failed our check, as it did no better between like cases than predicting no change. On Si its +1/0 levels were on average 0.31 eV too low (28%), and its 0/−1 levels 0.13 eV too high (12%). On SiC those of a C adatom over a second-layer C, which may not be the measured centre, were 2.01 eV too high (62%). Against 46 measured levels of main-group defects in bulk crystals, placed in the middle of such stacks' channels, HSE06 gave a value for 43, and was 0.13 eV off on average (7% of the gap). That missed our marks, but beat predicting no change between like cases. Against 24 measured levels of transition metals placed likewise, HSE06 was 0.18 eV off on average (13% of the gap). That passed our check. Against 9 measured levels in insulators, which are less surely assigned, HSE06 gave a value for 7, and was 0.54 eV off on average (8% of the insulator's calculated gap), mostly too low. That missed our marks, but beat predicting no change between like cases. Against 36 measured valence offsets at insulators, HSE06 was 0.73 eV off on average (36% of their size), mostly too low. That missed our marks, but beat predicting no change between like cases. HSE06's isotropic hyperfine couplings were a median of 22% from 9 measured ones. That missed our marks, but beat predicting no change between like cases. This stack's HSE06 barrier for holes from Si into amorphous SiO₂, as a mean over its interfaces, is 0.91 eV (20%) under the median of 4 laboratories' measurements. This stack's HSE06 barrier for holes from amorphous HfO₂ into amorphous SiO₂, as a mean over its interfaces, is 0.26 eV (25%) under the median of 2 laboratories' measurements. This stack's HSE06 barrier for electrons from the valence edge of Si into amorphous SiO₂, as a mean over its interfaces, is 0.33 eV (8%) under the median of 2 laboratories' measurements. A 4×4 k-mesh moved r²SCAN's formation energies of seven defects by up to 0.03 eV (about 1%) in a stack on Si that is 12 Å wide, and a Si vacancy's by 0.18 eV (about 5%) in one of 11 Å. The search for forms had one round unless the method says two, and it can miss a lower one, above all in a glass. After one round, a harder search put some charge over 0.1 eV lower in r²SCAN in 18 of 70 random defects, by 0.55 eV on average (19% of those formation energies) and up to 1.3. After two, a third round did so in 8 of 50 others, by 0.47 eV on average (23% of those formation energies) and up to 1.0. A state with fewer than two unpaired electrons had our DFT code's light search for lower electronic states, and its standard one lowered none of 180 such states. In 139 defects, VASP's r²SCAN levels on the same structures differed by 0.02 eV on average (0.8% of the first layer's HSE06 gap).", "notes": ["In charge +1 the atoms ended in different forms in HSE06 and r²SCAN, so part of their difference is one of structure.", "In charge +1 it lies 0.8 Å into the amorphous SiO₂ from interface 1, the upper (110) face of Si under SiO₂.", "In charge −1 it lies 0.0 Å into the Si from interface 1, the upper (110) face of Si under SiO₂."], "conventions": "Edges, levels and orbitals count from each functional's own valence edge of Si, where that layer comes nearest to the defect. A formation energy has the Fermi level there, and exchanges atoms with H₂ molecules. Atoms keep their numbers in the clean stack. The near atoms' places count from the defect's centre, with z across the layers. Each is at its periodic image nearest that, so a bond may cross the cell's edge. An IAO charge is an atom's charge in our DFT code's intrinsic atomic orbitals. A distortion includes any shift of whole layers against each other, which so small a cell can exaggerate.", "band_edges_eV": {"HSE06": {"Si": {"valence": 0.0, "conduction": 1.13}, "amorphous SiO₂": {"valence": -3.54, "conduction": 3.93}, "amorphous HfO₂": {"valence": -2.86, "conduction": 2.7}}, "HISS": {"Si": {"valence": 0.0, "conduction": 1.41}, "amorphous SiO₂": {"valence": -4.05, "conduction": 4.5}, "amorphous HfO₂": {"valence": -3.24, "conduction": 3.12}}, "TASK": {"Si": {"valence": 0.0, "conduction": 1.0}, "amorphous SiO₂": {"valence": -3.37, "conduction": 5.13}, "amorphous HfO₂": {"valence": -2.6, "conduction": 2.72}}, "r²SCAN": {"Si": {"valence": 0.0, "conduction": 0.76}, "amorphous SiO₂": {"valence": -2.96, "conduction": 3.4}, "amorphous HfO₂": {"valence": -2.37, "conduction": 2.07}}, "G₀W₀ from HSE06, in the bulk crystal, on HSE06's scale, with no like correction to the defect's levels": {"known_error": "G₀W₀'s edges aren't shown to be better than the hybrids'. It has no vertex terms or vibrations, its gap of Si is 1.41 eV, or 26% over the 1.12 measured at room temperature, and a start from r²SCAN made seven crystals' gaps 6 to 15% narrower.", "Si": {"valence": -0.55, "conduction": 0.86}}}, "lowest held charges as the Fermi level rises through the gap of Si": {"HSE06": ["+1", "−1"], "HISS": ["+1", "0", "−1"], "TASK": ["+1", "−1"], "r²SCAN": ["+1", "0", "−1"]}, "charge_transition_levels": [{"charges": "+1/0", "eV": {"HSE06": 0.92, "HISS": 1.06, "TASK": 0.6, "r²SCAN": 0.52}, "against Si": {"in the gap": ["HSE06", "HISS", "TASK", "r²SCAN"]}, "in_HSE06": {"both_charges_can_be_the_lowest": false, "mass_weighted_distortion_angstrom_root_u": 7.0, "that without the shift of the whole Si against the rest": 6.3, "note": "The two charges differ in their bonds, so the distortion and any relaxation energy include that rebonding, which may have a barrier.", "from the edges of Si, eV": {"over_valence": 0.92, "under_conduction": 0.2}, "from the edges of amorphous SiO₂, eV": {"over_valence": 4.46, "under_conduction": 3.01}, "from the edges of amorphous HfO₂, eV": {"over_valence": 3.78, "under_conduction": 1.78}, "at the fixed atoms of charge 0": {"vertical_level_eV": 0.53, "relaxation_energy_eV": 0.39}, "eV in a cell of twice the area": 0.92}}, {"charges": "+1/−1", "eV": {"HSE06": 0.85, "HISS": 1.1, "TASK": 0.53, "r²SCAN": 0.53}, "against Si": {"in the gap": ["HSE06", "HISS", "TASK", "r²SCAN"]}, "in_HSE06": {"both_charges_can_be_the_lowest": true, "mass_weighted_distortion_angstrom_root_u": 9.2, "note": "The two charges differ in their bonds, so the distortion and any relaxation energy include that rebonding, which may have a barrier.", "from the edges of Si, eV": {"over_valence": 0.85, "under_conduction": 0.28}, "from the edges of amorphous SiO₂, eV": {"over_valence": 4.39, "under_conduction": 3.08}, "from the edges of amorphous HfO₂, eV": {"over_valence": 3.7, "under_conduction": 1.85}, "eV in a cell of twice the area": 0.84}}, {"charges": "0/−1", "eV": {"HSE06": 0.77, "HISS": 1.14, "TASK": 0.46, "r²SCAN": 0.55}, "against Si": {"in the gap": ["HSE06", "HISS", "TASK", "r²SCAN"]}, "in_HSE06": {"both_charges_can_be_the_lowest": false, "mass_weighted_distortion_angstrom_root_u": 9.6, "that without the shift of the whole Si against the rest": 8.7, "note": "The two charges differ in their bonds, so the distortion and any relaxation energy include that rebonding, which may have a barrier.", "from the edges of Si, eV": {"over_valence": 0.77, "under_conduction": 0.35}, "from the edges of amorphous SiO₂, eV": {"over_valence": 4.31, "under_conduction": 3.16}, "from the edges of amorphous HfO₂, eV": {"over_valence": 3.63, "under_conduction": 1.92}, "eV in a cell of twice the area": 0.76}}], "U = E(q+1) + E(q−1) − 2E(q), in eV, by q": {"0": {"HSE06": -0.15, "HISS": 0.08, "TASK": -0.14, "r²SCAN": 0.03}}, "charge_states": [{"charge": "+1", "formation_energy_eV": {"HSE06": 0.15, "HISS": -0.03, "r²SCAN": 0.48}, "in_HSE06": {"net_spin_moment_mu_B": 0, "atoms": [{"atom": "H291", "bonds_angstrom": {"O99": 0.966}, "iao_charge": 0.43}], "new_bonds_angstrom": {"O99–H291": 0.97}, "largest_move_of_a_host_atom_angstrom": {"within 5 Å": 0.2, "beyond": 0.04}, "included_correction_for_periodic_images_eV": 0.03, "near_atoms_angstrom": {"Si85": [-0.82, 0.35, 0.83], "Si77": [0.66, 0.44, -1.19], "O97": [-0.08, 0.52, 2.34], "Si93": [-2.03, -1.74, 0.79], "Si76": [1.97, -1.47, -1.53], "H291": [2.01, -1.01, 1.99], "Si92": [-1.96, 2.36, 0.5], "Si66": [-0.51, 0.43, -3.26], "Si75": [2.19, 2.3, -1.34], "O99": [2.93, -0.82, 1.76], "Si88": [-0.48, -3.46, 0.4], "O100": [0.88, -3.25, 1.38], "Si82": [-3.13, -1.59, -1.34], "Si87": [3.55, -1.32, 0.09], "Si73": [0.76, -3.47, -1.56], "Si68": [-1.83, -1.52, -3.3], "O98": [3.17, 1.88, 1.97]}}, "change of HSE06's formation energy in a cell of twice the area, eV": 0.01, "higher_forms_without_the_electronic_search": {"HSE06": [{"eV_higher": 0.13, "net_spin_moment_mu_B": 0, "new_bonds_angstrom": {"Si77–H291": 1.71, "Si85–H291": 1.66}, "broken_bonds_angstrom": {"Si77–Si85": 3.32}}], "r²SCAN": [{"eV_higher": 0.12, "net_spin_moment_mu_B": 0, "new_bonds_angstrom": {"Si85–H291": 1.64, "Si93–H291": 1.63}, "broken_bonds_angstrom": {"Si85–Si93": 3.24}}, {"eV_higher": 0.34, "net_spin_moment_mu_B": 0, "new_bonds_angstrom": {"Si88–H291": 1.6, "Si93–H291": 1.59}, "broken_bonds_angstrom": {"Si88–Si93": 3.11}}, {"eV_higher": 0.46, "net_spin_moment_mu_B": 0, "new_bonds_angstrom": {"O100–H291": 0.99}}, {"eV_higher": 0.5, "net_spin_moment_mu_B": 0, "new_bonds_angstrom": {"Si87–H291": 1.47, "Si91–O99": 1.82}, "broken_bonds_angstrom": {"Si87–Si91": 3.23}}, {"eV_higher": 0.55, "net_spin_moment_mu_B": 0, "new_bonds_angstrom": {"O97–H291": 1.0}}, {"eV_higher": 1.07, "net_spin_moment_mu_B": 0, "new_bonds_angstrom": {"Si85–H291": 1.47}, "broken_bonds_angstrom": {"Si85–Si92": 2.94}}]}}, {"charge": "0", "formation_energy_eV": {"HSE06": 1.08, "HISS": 1.02, "r²SCAN": 0.99}, "in_HSE06": {"net_spin_moment_mu_B": 1, "atoms": [{"atom": "H291", "bonds_angstrom": {"Si85": 1.528}, "iao_charge": -0.12}, {"atom": "Si77", "bonds_angstrom": {"Si66": 2.294, "Si76": 2.296, "Si75": 2.317}, "bond_angles_degrees": [109.7, 115.3, 118.9], "iao_charge": -0.04, "iao_charge_in_the_clean_stack": -0.04}, {"atom": "Si85", "bonds_angstrom": {"H291": 1.528, "O97": 1.651, "Si92": 2.35, "Si93": 2.356}, "bond_angles_degrees": [95.6, 103.3, 106.3, 106.8, 117.1, 124.7], "iao_charge": 0.64, "iao_charge_in_the_clean_stack": 0.55}], "new_bonds_angstrom": {"Si85–H291": 1.53}, "broken_bonds_angstrom": {"Si77–Si85": 3.47}, "largest_move_of_a_host_atom_angstrom": {"within 5 Å": 0.62, "beyond": 0.15}, "hirshfeld_spins": {"Si77": 0.4, "Si85": 0.1}, "hyperfine_couplings_MHz": [{"atom": "Si77", "isotope": "Si-29", "isotropic": -250.9, "principal_values": [-369.5, -192.3, -190.9]}, {"atom": "Si85", "isotope": "Si-29", "isotropic": -143.3, "principal_values": [-177.1, -127.2, -125.7]}, {"atom": "Si65", "isotope": "Si-29", "isotropic": -39.6, "principal_values": [-45.4, -37.6, -35.8]}, {"atom": "H291", "isotope": "H-1", "isotropic": -17.9, "principal_values": [-33.9, -32.2, 12.4]}], "localised_orbitals": [{"eV": 0.56, "spin": "up", "filling": 1.0, "share_on_the_near_atoms": 0.68, "largest_shares": {"Si77": 0.31, "H291": 0.11, "Si85": 0.06}}], "included_correction_for_periodic_images_eV": 0.0, "near_atoms_angstrom": {"H291": [0.0, 0.0, 0.0], "Si85": [-1.03, 0.25, 1.1], "Si77": [1.01, 0.51, -1.7], "O97": [-0.18, 0.5, 2.5], "Si93": [-2.12, -1.82, 0.87], "Si76": [2.12, -1.49, -1.54], "Si92": [-1.96, 2.33, 0.52], "Si66": [-0.48, 0.44, -3.43], "Si88": [-0.5, -3.48, 0.4], "O99": [2.95, -0.88, 1.79], "Si75": [2.33, 2.4, -1.44], "O100": [0.85, -3.34, 1.38], "Si82": [-3.1, -1.6, -1.34], "Si87": [3.52, -1.31, 0.27], "Si73": [0.79, -3.43, -1.55], "Si68": [-1.79, -1.53, -3.31], "O98": [3.15, 1.81, 1.93]}}, "change of HSE06's formation energy in a cell of twice the area, eV": 0.0, "higher_forms_without_the_electronic_search": {"r²SCAN": [{"eV_higher": 0.28, "net_spin_moment_mu_B": 1, "new_bonds_angstrom": {"Si93–H291": 1.5}, "broken_bonds_angstrom": {"Si85–Si93": 2.97}}, {"eV_higher": 0.31, "net_spin_moment_mu_B": 1, "new_bonds_angstrom": {"Si93–H291": 1.51}}, {"eV_higher": 0.52, "net_spin_moment_mu_B": 1, "new_bonds_angstrom": {"O99–H291": 0.97}, "broken_bonds_angstrom": {"Si87–O99": 2.85}}, {"eV_higher": 0.84, "net_spin_moment_mu_B": 1, "new_bonds_angstrom": {"O100–H291": 0.98}, "broken_bonds_angstrom": {"Si88–O100": 3.09}}]}}, {"charge": "−1", "formation_energy_eV": {"HSE06": 1.85, "HISS": 2.16, "r²SCAN": 1.54}, "in_HSE06": {"net_spin_moment_mu_B": 0, "atoms": [{"atom": "H291", "bonds_angstrom": {"Si93": 1.52}, "iao_charge": -0.16}], "new_bonds_angstrom": {"Si93–H291": 1.52}, "largest_move_of_a_host_atom_angstrom": {"within 5 Å": 0.56, "beyond": 0.75}, "included_correction_for_periodic_images_eV": 0.0, "near_atoms_angstrom": {"Si85": [-0.77, 0.36, 0.71], "Si77": [0.74, 0.49, -1.22], "O97": [-0.06, 0.65, 2.23], "Si76": [2.05, -1.44, -1.45], "Si93": [-2.32, -1.52, 0.88], "Si92": [-1.94, 2.36, 0.42], "Si66": [-0.47, 0.46, -3.26], "Si88": [-0.67, -3.24, 0.48], "O100": [0.58, -2.94, 1.58], "Si75": [2.23, 2.35, -1.36], "O99": [2.97, -0.84, 1.81], "H291": [-3.38, -0.47, 1.19], "Si82": [-3.08, -1.5, -1.4], "Si73": [0.73, -3.38, -1.42], "Si87": [3.53, -1.28, 0.29], "Si68": [-1.8, -1.49, -3.34], "O98": [3.16, 1.86, 1.96]}}, "change of HSE06's formation energy in a cell of twice the area, eV": -0.01, "higher_forms_without_the_electronic_search": {"r²SCAN": [{"eV_higher": 0.18, "net_spin_moment_mu_B": 0, "new_bonds_angstrom": {"Si85–H291": 1.51}}, {"eV_higher": 0.29, "net_spin_moment_mu_B": 0, "new_bonds_angstrom": {"Si85–H291": 1.76}}, {"eV_higher": 0.54, "net_spin_moment_mu_B": 0, "new_bonds_angstrom": {"Si87–H291": 1.5}}, {"eV_higher": 1.23, "net_spin_moment_mu_B": 0, "new_bonds_angstrom": {"O100–H291": 1.0}, "broken_bonds_angstrom": {"Si88–O100": 2.99}}]}}], "agreement_of_the_functionals": {"formation_energies_of_one_sign": "2 of 3"}, "run_times": ["r²SCAN relaxation in our DFT code, 34 runs (290 to 291 atoms): 198 to 2,390 s each on 16 vCPUs (AMD EPYC, AMD EPYC 9755, Intel Xeon, Intel Xeon Platinum 8488C).", "search of the defect's forms with the learned potential PET-MAD, 2 runs (291 atoms): 648 to 790 s each on 16 vCPUs (AMD EPYC).", "r²SCAN single point with a search for lower states in our DFT code, 4 runs (290 to 291 atoms): 184 to 351 s each on 32 vCPUs (AMD EPYC).", "r²SCAN rough single points on the proposed forms in our DFT code, 8 runs (291 atoms): 173 to 375 s each on 16 vCPUs (AMD EPYC, Intel Xeon).", "relaxations with a learned potential, and not DFT, 6 runs (291 atoms): 10 to 19 s each on one shared H100.", "HSE06 relaxation in our DFT code (290 atoms): 464 s on 32 vCPUs (AMD EPYC).", "HSE06 single point with a search for lower states in our DFT code (290 atoms): 86 s on one H200.", "HSE06 relaxation in our DFT code, 9 runs (291 to 581 atoms): 23 to 205 s each on one H100.", "HSE06 single point with a search for lower states in our DFT code, 4 runs (291 atoms): 64 to 74 s each on one H100.", "HISS single point with a search for lower states in our DFT code, 3 runs (291 atoms): 81 to 93 s each on one H100.", "HISS single point with a search for lower states in our DFT code (290 atoms): 100 s on one H200.", "TASK single point with a search for lower states in our DFT code, 3 runs (291 atoms): 20 to 21 s each on one H100.", "TASK single point with a search for lower states in our DFT code (290 atoms): 185 s on 32 vCPUs (AMD EPYC).", "r²SCAN relaxation in our DFT code (290 atoms): 17 s on one H100."]}